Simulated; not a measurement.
{"formula": "MgPd12In3", "space_group": "P4/mmm", "property": "relaxed structure and formation energy", "method": {"name": "r²SCAN", "program": "dft", "known_error": "On alloys and other crystals with few anions or none in our tests, it missed measured formation enthalpies by 0.05 eV per atom and volumes by 1.5% on average. Its competing phases and elements may have used any of our builds. Put on one zero, their energies agreed within 0.13 meV per atom in nine of ten, but about one magnetic run in fifty ended in another state."}, "notes": ["A learned potential took the relaxation's first steps, and DFT finished it. No distortion of lower symmetry was looked for, except any that an order of spins or orbitals brings, so the crystal may be unstable against one.", "The hull is built from a list of measured and predicted phases of these elements, in the same method. Most of those were relaxed by a learned potential and then loosely by DFT, which in a few left the potential's cell as it was.", "In our tests the cohesive energies of 22 transition metals missed by 0.4 eV per atom on average, and a compound carries its elements' errors in proportion.", "The states at the Fermi level are averaged over about 0.1 eV.", "A label such as Pd1 counts that element's sites, in the structure's order.", "The formation energy is relative to hcp Mg, fcc Pd (ferromagnetic in r²SCAN, unlike the real metal; the moments lower that metal by about 10 meV per Pd atom) and tetragonal In.", "Our list of phases has no other structure of this formula, so none was compared."], "structure": {"cell": {"a": 3.989, "c": 15.871}, "sites": [["Mg", "1a", 0, 0, 0], ["Pd", "1c", 0.5, 0.5, 0], ["Pd", "1d", 0.5, 0.5, 0.5], ["Pd", "2h", 0.5, 0.5, 0.2472], ["Pd", "4i", 0, 0.5, 0.1217], ["Pd", "4i", 0, 0.5, 0.3735], ["In", "1b", 0, 0, 0.5], ["In", "2g", 0, 0, 0.2473]], "relaxed_in": "r²SCAN", "before_relaxation": {"source": "a calculated one from the Alexandria database", "space_group": "P4/mmm", "cell": {"a": 4.021, "c": 16.053}, "sites": [["Mg", "1a", 0, 0, 0], ["Pd", "1c", 0.5, 0.5, 0], ["Pd", "1d", 0.5, 0.5, 0.5], ["Pd", "2h", 0.5, 0.5, 0.2473], ["Pd", "4i", 0, 0.5, 0.1214], ["Pd", "4i", 0, 0.5, 0.3735], ["In", "1b", 0, 0, 0.5], ["In", "2g", 0, 0, 0.247]]}}, "values": {"formation_energy_eV_per_atom": -0.467, "energy_above_hull_meV_per_atom": 28, "cohesive_energy_eV_per_atom": 4.1, "band_gap_eV": 0.0, "states_at_fermi_level_per_eV_per_atom": 0.78, "unenhanced_sommerfeld_coefficient_mJ_per_K2_per_mol_of_atoms": 1.85, "density_g_per_cm3": 10.82, "volume_Å3_per_atom": 15.79, "magnetic_order": "none", "dimensions_of_bonding": 3, "is_polar": false, "nearest_neighbours_Å": {"Mg–Pd": 2.78, "Pd–Pd": 2.78, "Pd–In": 2.82}, "neighbours": {"Mg": "12 Pd (8 at 2.78 and 4 at 2.82 Å) [cuboctahedron]", "Pd1": "8 Pd at 2.78 Å and 4 Mg at 2.82 Å [cuboctahedron]", "Pd2, Pd3 and Pd5": "4 In at 2.82 to 2.83 Å and 8 Pd at 2.82 to 2.83 Å [cuboctahedron]", "Pd4": "2 Mg at 2.78 Å, 8 Pd (2 at 2.78 and 6 at 2.82 Å) and 2 In at 2.82 Å [cuboctahedron]", "In1 and In2": "12 Pd at 2.82 to 2.83 Å [cuboctahedron]"}, "shortest_distances_of_other_pairs_Å": {"Mg–In": 3.92, "Mg–Mg": 3.99, "In–In": 3.99}, "lowest_mixture_of_other_formulas": [{"formula": "Pd3In", "space_group": "I4/mmm", "share_of_atoms": 0.75, "formation_energy_eV_per_atom": -0.503, "structure_is_from": "the Materials Project"}, {"formula": "MgPd3", "space_group": "I4/mmm", "share_of_atoms": 0.25, "formation_energy_eV_per_atom": -0.471, "structure_is_from": "the Materials Project"}], "energy_above_that_mixture_meV_per_atom": 28}, "notes_on_the_results": {"notes": ["The relaxed crystal is itself among the listed phases, one from Alexandria.", "No lower state came from starting with parallel or opposed spins."]}, "run_times": {"relaxation_and_ground_state": ["The learned potential PET-MAD, first guess at the structure, which DFT may not use (16 atoms): 12 s on 4 vCPUs (AMD EPYC).", "r²SCAN single point, 3 runs (16 atoms): from 18 s (32 k-points, spin-polarised) to 29 s (196 k-points, light settings) on 4 vCPUs (Intel Xeon), summing to 69 s.", "r²SCAN single point, 9 runs: from 12 s to 31 s (both of those: 16 atoms, 243 k-points, spin-polarised, light settings) on 16 vCPUs, summing to 3.2 min.", "r²SCAN relaxation (16 atoms, 196 k-points, 4 steps): 8 s on 16 vCPUs (Intel Xeon).", "r²SCAN single point with band energies (16 atoms, 196 k-points, bands at 111 k-points): 11 s on 16 vCPUs (AMD EPYC).", "Together these used 62 vCPU-minutes."]}}